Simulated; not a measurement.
{"formula": "Na2(BF4)F", "space_group": "I4_1/amd", "property": "effective masses", "method": {"name": "r²SCAN without spin–orbit coupling or phonons, as the bare bands' conductivity masses, averaged over each edge's carriers at 300 K", "program": "The DFT code and BoltzTraP2 26.3.1", "known_error": "We have no test on bands as narrow as its holes', whose masses depend strongly on the functional, and whose real carriers often hop as small polarons, while in our tests the electrons' masses of 12 semiconductors were 8% off HSE06's."}, "notes": ["A carrier's mass is the harmonic mean over directions.", "The distance to the next band is the least at one k-point, among the states within 0.1 eV of the edge.", "Values are capped at 50 mₑ. A heavier mass is only rough, and the interpolation's noise can make it far too light.", "The remaining notes are on the crystal's structure and ground state.", "The gap of a halide in r²SCAN is typically 25 to 35% too narrow, by our tests."], "caution": "Some of these results are doubtful; see the notes after them.", "values": {"electron_mass_mₑ": 0.65, "electron_masses_by_direction_mₑ": {"in the ab plane": 0.64, "along c": 0.67}, "electron_density_of_states_mass_mₑ": 0.65, "effective_density_of_conduction_states_at_300_K_per_cm3": 1.3e+19, "conduction_bottom_at": "Γ", "distance_to_the_next_conduction_band_eV": 2.95, "hole_mass_mₑ": "over 50", "hole_masses_by_direction_mₑ": {"in the ab plane": "over 50", "along c": "over 50"}, "hole_density_of_states_mass_mₑ": 48, "effective_density_of_valence_states_at_300_K_per_cm3": 8.4e+21, "valence_top_at": "Γ", "distance_to_the_next_valence_band_eV": 0.0}, "structure": {"origin_choice": 2, "cell": {"a": 5.742, "c": 12.854}, "sites": [["Na", "8c", 0, 0, 0], ["B", "4b", 0, 0.25, 0.375], ["F", "4a", 0, 0.75, 0.125], ["F", "16h", 0, 0.0494, 0.3125]], "relaxed_in": "r²SCAN", "starting_structure": "a calculated one, made by putting other elements into a structure from the Materials Project or the Crystallography Open Database and relaxing it with the learned potential PET-OMat"}, "ground_state": {"method": "r²SCAN", "program": "dft", "energy_above_hull_meV_per_atom": 43, "magnetic_order": "none"}, "notes_on_the_results": {"notes": ["Holes, whose edge lies at Γ: 74 mₑ in the ab plane and 130 along c, with a harmonic mean of 87. Their density-of-states mass, with all bands and valleys, is 48.1 mₑ. Two bands meet at the edge, to within 5 meV.", "A check of the slopes at some points suggests that the interpolation makes the holes about 10% too heavy."]}, "run_times": {"this_property": ["r²SCAN single point with band energies, 3 runs (16 atoms, 75 k-points): from 8 s (bands at 1 k-point) to 17 s (bands at 54 k-points) on 4 vCPUs (Intel Xeon), summing to 36 s.", "r²SCAN single point with band energies, 3 runs (16 atoms, 75 k-points): from 6 s (bands at 63 k-points) to 31 s (bands at 320 k-points) on 16 vCPUs (Intel Xeon), summing to 55 s.", "BoltzTraP2, band interpolation and Boltzmann transport (16 atoms, 7 bands, 119 irreducible k-points): 5 s on 4 vCPUs (AMD EPYC).", "Together these used 17 vCPU-minutes."]}}